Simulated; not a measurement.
{"formula": "Mg5Pt", "space_group": "P-62m", "property": "plasma frequency and Fermi velocity", "method": {"name": "r²SCAN", "program": "The DFT code and BoltzTraP2 26.3.1", "known_error": "In our tests on 28 metals, its plasma frequencies missed the measured ones by 13% in the median and were mostly too high, most of all in the magnets Fe and FeSn, at 1.7 and 2.6 times the measured."}, "notes": ["BoltzTraP2 interpolated the bands from 168 irreducible k-points. The sums over the Fermi surface are at 300 K, without spin–orbit coupling. The plasma frequency is Drude's, unscreened. All electrons are taken to have one mean free path λ, which isn't calculated. Correlations that make electrons heavier are left out."], "values": {"plasma_frequency_eV": 6.46, "rms_fermi_velocity_1e5_m_per_s": 9.09, "resistivity_times_mean_free_path_1e-16_ohm_m2": 11.1, "lowest_plasma_frequency_eV": 6.33, "highest_plasma_frequency_eV": 6.73, "resistivity_times_mean_free_path_along_best_axis_1e-16_ohm_m2": 10.3, "resistivity_times_mean_free_path_along_worst_axis_1e-16_ohm_m2": 11.5}, "structure": {"cell": {"a": 5.243, "c": 4.76}, "sites": [["Mg", "2c", "1/3", "2/3", 0], ["Mg", "3g", 0.3105, 0, 0.5], ["Pt", "1a", 0, 0, 0]], "relaxed_in": "r²SCAN", "starting_structure": "a calculated one from the Alexandria database"}, "ground_state": {"method": "r²SCAN", "program": "dft", "energy_above_hull_meV_per_atom": 83, "magnetic_order": "none"}, "notes_on_the_results": {"notes": ["The plasma frequency is 6.33 eV in the ab plane and 6.73 along c, with a root mean square of 6.46. On their own k-mesh, these sums have 0.37 states per eV and atom at the Fermi level.", "The resistivity times λ is 11.5 × 10⁻¹⁶ Ω m² in the ab plane and 10.3 along c, with a harmonic mean of 11.1."]}, "run_times": {"this_property": ["r²SCAN single point with band energies, 2 runs (6 atoms, 8×8×8 k-mesh): 17 s (bands at 72 k-points) and 19 s (bands at 168 k-points) on 4 vCPUs (AMD EPYC).", "r²SCAN single point with band energies (6 atoms, 8×8×8 k-mesh, bands at 320 k-points): 10 s on 16 vCPUs (Intel Xeon).", "BoltzTraP2, band interpolation and Boltzmann transport, 2 runs (6 atoms, 4 bands): 16 s (168 irreducible k-points) and 17 s (72 irreducible k-points) on 4 vCPUs (AMD EPYC).", "Together these used 7.3 vCPU-minutes."]}}